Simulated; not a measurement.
{"formula": "LaY2Zn4Si4", "space_group": "Immm", "property": "optical response and colour of a metal", "method": {"name": "r²SCAN", "program": "dft", "known_error": "In our tests on 21 metals, its reflectance near 633 nm missed the measured one by 4 percentage points in the median, but by 19 to 28 in copper, TiN and AuAl₂, and in an earlier test by 38 in VN."}, "notes": ["The spectrum is that of independent particles, without local fields or spin–orbit coupling. The free electrons' damping isn't calculated, but taken as 0.1 eV. The transitions between bands are smeared by 0.1 eV, and their lifetimes, which would smooth peaks and dips, are left out.", "A reflectance is a flat surface's at normal incidence, and the colour is that of its mirror reflection in daylight. They and ε are means over polarisations. The film is free-standing and has that mean ε, and the sunlight is AM1.5G. The sphere is far smaller than the wavelength, and a value for a range is a mean over photon energy. The dip is the lowest clear local minimum from 390 to 750 nm, and its place is only rough.", "r²SCAN misplaces the f levels of La, so the transitions from or to them are unreliable.", "The lowest plasmon is taken as the first energy at which ε₁ rises through zero with an ε₂ under 2, or under 5 if that zero is sharp. The strongest peak of energy loss can lie far higher. Over 8 eV ε₁ often grazes zero, so the plasmon can be many eV wide, and another zero could have counted. Its energy hasn't been tested against measurement."], "structure": {"cell": {"a": 4.16, "b": 4.12, "c": 24.532}, "sites": [["La", "2a", 0, 0, 0], ["Y", "4j", 0.5, 0, 0.3551], ["Zn", "4i", 0, 0, 0.2498], ["Zn", "4j", 0.5, 0, 0.0964], ["Si", "4i", 0, 0, 0.451], ["Si", "4j", 0.5, 0, 0.1913]], "relaxed_in": "r²SCAN", "starting_structure": "a calculated one from the Open Quantum Materials Database"}, "values": {"unscreened_plasma_energy_of_free_electrons_eV": 3.46, "least_unscreened_plasma_energy_over_polarisations_eV": 3.16, "polarisation_of_plasmon_and_onset": "along c", "lowest_plasmon_eV": 14.67, "interband_onset_eV": null, "reflectance_percent": {"450 nm": 49, "550 nm": 49, "633 nm": 49, "650 nm": 50}, "permittivity_at_633_nm": {"ε1": 3.9, "ε2": 18}, "dip_in_reflectance": {"wavelength_nm": 500, "reflectance_percent": 47}, "interband_ε2": {"0.5 eV": 18, "0.75 eV": 18, "1 eV": 24, "1.25 eV": 30, "1.5 eV": 28, "2 eV": 18, "3 eV": 18, "5 eV": 9.0}, "colour_CIELAB": {"L*": 75, "a*": 1, "b*": -1, "C*": 1}, "sunlight_absorbed_by_an_opaque_piece_percent": 47, "daylight_through_a_10_nm_film_percent": 25, "width_of_hyperbolic_range_eV": 0.0, "absorption_of_a_small_sphere_in_water_um2_per_um3": {"400 to 700 nm": 12, "700 to 1350 nm": 4.5}, "mean_interband_ε2_from_800_to_2500_nm": 24}, "ground_state": {"method": "r²SCAN", "program": "dft", "energy_above_hull_meV_per_atom": 35, "magnetic_order": "none"}, "notes_on_the_results": {"notes": ["The free electrons' plasma energy is 3.46 eV (3.2 along a, 3.6 along b and 3.6 along c). The plasmon is given for light polarised along c, where the crystal conducts best. That polarisation's ε₁ first rises through zero at 0.62 eV, but with an ε₂ of 20 that is too damped to count as a plasmon. The lowest zero that is sharp, or has little loss, is the plasmon at 14.67 eV.", "Up to 8 eV, the mean ε₂ of the transitions between bands has a local peak of 30 at 1.3 eV. For light polarised along c, the ε₂ of the transitions between bands is already over 1 at 0.3 eV, the lowest energy that is looked at, so no onset is given. A clear window, in which it stays under 1 just above the plasmon, is looked for only where the plasmon lies under 5 eV.", "The absorption of a small sphere of it in water has no strong, clear peak between 0.5 and 5 eV, but rises to 59 μm² per μm³ by 5 eV. The sphere's plasmon needs ε₁ near −3.5 and a small ε₂.", "From 2.95 eV to 3.68 eV, ε₁ is negative for one polarisation and positive for another, and that is the widest of several such stretches. But to count as hyperbolic it has to be larger in size than ε₂ in both, and no such range is 0.05 eV wide. Within that stretch it comes nearest at 3.16 eV, where ε is 1.4 + 16i along a, 2.5 + 18i along b and −3.1 + 21i along c."]}, "run_times": {"this_property": ["r²SCAN single point with independent-particle optics (11 atoms, 288 k-points, 133 bands, k·p interpolation between the k-points): 2.2 min on 4 vCPUs (AMD EPYC)."]}}